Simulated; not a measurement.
{"formula": "SrCaAl", "space_group": "C2/m", "property": "electric field gradients and quadrupole couplings", "method": {"name": "r²SCAN", "program": "dft", "known_error": "In our tests on 74 crystals, 83 quadrupole couplings of various elements lay typically 10% from the measured ones, and within 25% four times in five, though small ones can be far off."}, "notes": ["The gradients are for atoms at rest. Vzz is the tensor's principal value of largest size. A coupling is the size of eQVzz/h, for the isotope's tabulated quadrupole moment Q (Stone, IAEA, INDC(NDS)-0833, 2021)."], "caution": "Some of these results are doubtful; see the notes after them.", "values": {"sites": {"Sr": {"Vzz_1e21_V_per_m2": 3.41, "asymmetry": 0.87, "isotope": "87Sr", "quadrupole_coupling_size_MHz": 25.1, "highest_NQR_line_MHz": 3.91}, "Ca": {"Vzz_1e21_V_per_m2": 2.64, "asymmetry": 0.62, "isotope": "43Ca", "quadrupole_coupling_size_MHz": 2.6, "highest_NQR_line_MHz": 0.535}, "Al": {"Vzz_1e21_V_per_m2": -0.64, "asymmetry": 0.82, "Vzz_axis": "along b", "isotope": "27Al", "quadrupole_coupling_size_MHz": 2.28, "highest_NQR_line_MHz": 0.622}}}, "structure": {"cell": {"a": 16.141, "b": 4.472, "c": 6.509, "beta": 102.12}, "sites": [["Sr", "4i", 0.1475, 0, 0.3258], ["Ca", "4i", 0.4135, 0, 0.2009], ["Al", "4i", 0.2329, 0, 0.883]], "relaxed_in": "r²SCAN", "starting_structure": "a calculated one from the Alexandria database"}, "ground_state": {"method": "r²SCAN", "program": "dft", "energy_above_hull_meV_per_atom": 37, "magnetic_order": "none"}, "notes_on_the_results": {"notes": ["By Löwdin's projections, Al's p orbital along the axis of Vzz holds 0.78 electrons, and the two across it 0.94 each on average. These counts move charge from anions to cations, so they compare only between sites with like neighbours, and to about 0.03 electron. In our tests an imbalance of under 0.2 electron followed the gradient poorly.", "At Sr and Ca, a coarser mesh of k-points may change the gradient by up to a quarter, or by 0.04 × 10²¹ V/m² where it is small.", "Where the asymmetry is near 1, Vzz's sign and axis say little."]}, "run_times": {"this_property": ["r²SCAN single point with electric field gradients, 2 runs (6 atoms): 11 s (864 k-points) and 33 s (1,920 k-points) on 16 vCPUs (Intel Xeon).", "r²SCAN single point (6 atoms, 392 k-points): 16 s on 4 vCPUs (AMD EPYC).", "Together these used 13 vCPU-minutes."]}}